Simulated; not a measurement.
{"formula": "Ca4SbPO", "space_group": "I4mm", "property": "band gap", "method": {"name": "HSE06, without phonons or spin–orbit coupling, but for the values that name the coupling", "program": "dft", "known_error": "In our tests on 150 semiconductors to which it gave 1 to 4 eV, HSE06 missed the measured gap by 0.3 eV on average, and was up to about 1 eV too narrow in ionic ones."}, "notes": ["The change that spin–orbit coupling makes to the gap is from HSE06 made self-consistent with it.", "In our tests on 16 gaps under 4 eV, HSE06 with the coupling was 0.2 eV narrower than measured on average, and it can be 1 eV narrower in an ionic crystal.", "Coordinates of k are in the reciprocal axes of the conventional cell."], "values": {"band_gap_eV": 1.86, "gap_type": "indirect", "valence_top_at": "Γ", "conduction_bottom_at": "zone-boundary point k = (0, 0, 1)", "least_direct_gap_eV": 2.04, "least_direct_gap_at": "zone-boundary point k = (0, 0, 1)", "band_gap_with_spin_orbit_eV": 1.72, "least_direct_gap_with_spin_orbit_eV": 1.88}, "structure": {"cell": {"a": 4.565, "c": 16.026}, "sites": [["Ca", "2a", 0, 0, 0], ["Ca", "2a", 0, 0, 0.3506], ["Ca", "4b", 0, 0.5, 0.1572], ["Sb", "2a", 0, 0, 0.8033], ["P", "2a", 0, 0, 0.5309], ["O", "2a", 0, 0, 0.1444]], "relaxed_in": "r²SCAN", "starting_structure": "a calculated one from the Open Quantum Materials Database"}, "ground_state": {"method": "r²SCAN", "program": "dft", "energy_above_hull_meV_per_atom": 5, "band_gap_eV": 1.52, "band_gap_with_spin_orbit_eV": 1.39, "magnetic_order": "none"}, "run_times": {"this_property": ["HSE06 single point with band energies, 2 runs (7 atoms): 14 s (25 k-points, bands at 1 k-point) and 22 s (75 k-points, bands at 2 k-points) on 16 vCPUs (AMD EPYC).", "HSE06+SOC single point with band energies (7 atoms, 25 k-points, bands at 1 k-point): 55 s on 16 vCPUs (AMD EPYC).", "Together these used 24 vCPU-minutes."]}}